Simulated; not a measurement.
{"formula": "BaCa2Au3", "space_group": "Cmmm", "property": "relaxed structure and formation energy", "method": {"name": "r²SCAN", "program": "dft", "known_error": "On alloys and other crystals with few anions or none in our tests, it missed measured formation enthalpies by 0.05 eV per atom and volumes by 1.5% on average. Its competing phases and elements may have used any of our builds. Put on one zero, their energies agreed within 0.13 meV per atom in nine of ten, but about one magnetic run in fifty ended in another state."}, "notes": ["A learned potential took the relaxation's first steps, and DFT finished it. No distortion of lower symmetry was looked for, except any that an order of spins or orbitals brings, so the crystal may be unstable against one.", "The values with spin–orbit coupling rest on a further run, with no atom moved. All the others leave it out.", "The hull is built from a list of measured and predicted phases of these elements, in the same method. Most of those were relaxed by a learned potential and then loosely by DFT, which in a few left the potential's cell as it was.", "In our tests the cohesive energies of 22 transition metals missed by 0.4 eV per atom on average, and a compound carries its elements' errors in proportion.", "The states at the Fermi level are averaged over about 0.1 eV.", "A label such as Au1 counts that element's sites, in the structure's order.", "The formation energy is relative to bcc Ba, fcc Ca and fcc Au.", "Our list of phases has no other structure of this formula, so none was compared."], "structure": {"cell": {"a": 5.32, "b": 15.85, "c": 3.72}, "sites": [["Ba", "2a", 0, 0, 0], ["Ca", "4i", 0, 0.3316, 0], ["Au", "2c", 0.5, 0, 0.5], ["Au", "4j", 0, 0.181, 0.5]], "relaxed_in": "r²SCAN", "before_relaxation": {"source": "a calculated one from the Alexandria database", "space_group": "Cmmm", "cell": {"a": 5.342, "b": 15.925, "c": 3.799}, "sites": [["Ba", "2a", 0, 0, 0], ["Ca", "4i", 0, 0.3319, 0], ["Au", "2c", 0.5, 0, 0.5], ["Au", "4j", 0, 0.1817, 0.5]]}}, "values": {"formation_energy_eV_per_atom": -0.764, "energy_above_hull_meV_per_atom": 67, "cohesive_energy_eV_per_atom": 3.51, "band_gap_eV": 0.0, "states_at_fermi_level_per_eV_per_atom": 0.62, "unenhanced_sommerfeld_coefficient_mJ_per_K2_per_mol_of_atoms": 1.46, "density_g_per_cm3": 8.56, "volume_Å3_per_atom": 26.14, "magnetic_order": "none", "formation_energy_with_spin_orbit_eV_per_atom": -0.762, "band_gap_with_spin_orbit_eV": 0.0, "states_at_fermi_level_with_spin_orbit_per_eV_per_atom": 0.59, "dimensions_of_bonding": 3, "is_polar": false, "nearest_neighbours_Å": {"Ca–Au": 3.03, "Ba–Au": 3.25}, "neighbours": {"Ba": "8 Au (4 at 3.25 and 4 at 3.42 Å), 2 Ba at 3.72 Å and 4 Ca at 3.77 Å", "Ca": "8 Au (2 at 3.03 and 6 at 3.25 Å), 4 Ca (2 at 3.71 and 2 at 3.72 Å) and 2 Ba at 3.77 Å", "Au1": "4 Ba at 3.25 Å and 4 Ca at 3.25 Å", "Au2": "6 Ca (2 at 3.03 and 4 at 3.25 Å), 2 Ba at 3.42 Å and 2 Au at 3.44 Å"}, "lowest_mixture_of_other_formulas": [{"formula": "CaAu", "space_group": "P2_1/m", "share_of_atoms": 0.667, "formation_energy_eV_per_atom": -0.853, "structure_is_by_analogy": true}, {"formula": "BaAu", "space_group": "Pnma", "share_of_atoms": 0.333, "formation_energy_eV_per_atom": -0.789, "structure_is_from": "the Materials Project"}], "energy_above_that_mixture_meV_per_atom": 67}, "notes_on_the_results": {"notes": ["No lower state came from starting with parallel spins."]}, "run_times": {"relaxation_and_ground_state": ["The learned potential PET-MAD, first guess at the structure, which DFT may not use (6 atoms): 15 s on 4 vCPUs (Intel Xeon).", "r²SCAN single point, 5 runs (6 atoms): from 12 s (240 k-points, light settings) to 37 s (560 k-points) on 4 vCPUs (Intel Xeon), summing to 2.0 min.", "r²SCAN relaxation (6 atoms, 240 k-points, 4 steps): 25 s on 4 vCPUs (Intel Xeon).", "r²SCAN relaxation (6 atoms, 560 k-points, 4 steps): 11 s on 16 vCPUs (AMD EPYC).", "r²SCAN single point with band energies (6 atoms, 288 k-points, bands at 236 k-points): 7 s on 16 vCPUs (AMD EPYC).", "r²SCAN single point with density of states (6 atoms, 140 k-points, 1,120-point k-mesh for the density of states): 43 s on 4 vCPUs (Intel Xeon).", "r²SCAN+SOC single point with density of states (6 atoms, 140 k-points, 1,120-point k-mesh for the density of states): 17 s on 16 vCPUs (AMD EPYC).", "Together these used 23 vCPU-minutes."]}}